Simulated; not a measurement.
{"formula": "LiInSi", "space_group": "F-43m", "property": "band gap", "method": {"name": "HSE06, without phonons or spin–orbit coupling, but for the values that name the coupling", "program": "dft", "known_error": "In our tests on 27 semiconductors to which it gave under 1 eV, HSE06 missed the measured gap by 0.2 eV on average."}, "structure": {"cell": {"a": 6.233}, "sites": [["Li", "4a", 0, 0, 0], ["In", "4b", 0.5, 0.5, 0.5], ["Si", "4c", 0.25, 0.25, 0.25]], "relaxed_in": "r²SCAN", "starting_structure": "a calculated one from the Alexandria database"}, "values": {"band_gap_eV": 0.53, "gap_type": "indirect", "valence_top_at": "Γ", "conduction_bottom_at": "X", "least_direct_gap_eV": 1.2, "least_direct_gap_at": "Γ", "band_gap_with_spin_orbit_eV": 0.5}, "ground_state": {"method": "r²SCAN", "program": "dft", "energy_above_hull_meV_per_atom": 37, "band_gap_eV": 0.4, "magnetic_order": "none"}, "notes_on_the_results": {"notes": ["The gap with spin–orbit coupling is HSE06's, less the 0.03 eV that the coupling takes from the gap in r²SCAN on this structure."]}, "run_times": {"this_property": ["HSE06 single point with band energies (3 atoms, 6×6×6 k-mesh, bands at 1 k-point): 8 s on 16 vCPUs (Intel Xeon).", "r²SCAN+SOC single point with band energies (3 atoms, 6×6×6 k-mesh, with a search for the band edges over many further k-points): 9 s on 4 vCPUs (Intel Xeon).", "Together these used 2.7 vCPU-minutes.", "Of these, the runs added for a study of the band edges with spin–orbit coupling (methods run: r²SCAN+SOC) used 36 vCPU-seconds.", "A calculation may also rest on runs that weren't added for it."]}}